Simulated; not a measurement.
{"formula": "Cs4V2Se7", "space_group": "C2/m", "property": "spin–orbit splittings at the band edges", "method": {"name": "r²SCAN with spin–orbit coupling", "program": "dft", "known_error": "In our tests on 11 semiconductors with no atom heavier than tellurium, r²SCAN's split-off energies were typically 5% under the measured ones (in Carrier and Wei, arXiv:cond-mat/0403409), while its gaps are usually too narrow, and its spin splittings have had only one test against measurement (Sakano et al., arXiv:1205.3005)."}, "notes": ["The bands, and so the gap, were made self-consistent with spin–orbit coupling, with no atom moved.", "The crystal has an inversion, which with time reversal keeps every level twofold, so no band's spins are split."], "caution": "The crystal's structure or ground state is in some doubt; see the notes after the results.", "values": {"r²SCAN_gap_without_the_coupling_eV": 0.95, "r²SCAN_gap_with_the_coupling_eV": 0.93, "valence_top_at": "Γ", "conduction_bottom_at": "Γ", "valence_spin_splitting_meV": 0, "valence_spin_splitting_coefficient_α_eV_Å": 0, "conduction_spin_splitting_meV": 0, "conduction_spin_splitting_coefficient_α_eV_Å": 0}, "structure": {"cell": {"a": 13.431, "b": 7.641, "c": 9.774, "beta": 108.45}, "sites": [["Cs", "2a", 0, 0, 0], ["Cs", "2c", 0, 0, 0.5], ["Cs", "4i", 0.3446, 0, 0.2632], ["V", "4i", 0.3541, 0, 0.7924], ["Se", "2b", 0, 0.5, 0], ["Se", "4i", 0.2053, 0, 0.8523], ["Se", "8j", 0.1361, 0.2623, 0.3352]], "relaxed_in": "r²SCAN+rVV10", "starting_structure": "a calculated one, made by putting other elements into a structure from the Materials Project or the Crystallography Open Database and relaxing it with the learned potential PET-OMat"}, "ground_state": {"method": "r²SCAN+rVV10", "program": "dft", "energy_above_hull_meV_per_atom": 62, "magnetic_order": "none"}, "notes_on_the_results": {"notes": ["Without the coupling, neither edge is a threefold level that lies clear of the other bands, so no split-off energy is given.", "The remaining notes are on the crystal's structure and ground state.", "At its size, the gap in r²SCAN+rVV10 is typically 20 to 40% too narrow, by our tests, and can be under half the real one."]}, "run_times": {"this_property": ["r²SCAN single point (13 atoms, 3×3×3 k-mesh): 12 s on 4 vCPUs (Intel Xeon).", "r²SCAN single point (13 atoms, 96 k-points): 6 s on 16 vCPUs (AMD EPYC).", "r²SCAN single point with band energies (13 atoms, 48 k-points, bands at 106 k-points): 24 s on 16 vCPUs (Intel Xeon).", "r²SCAN single point with band energies (13 atoms, 48 k-points, bands at 5 k-points): 15 s on 4 vCPUs (AMD EPYC).", "r²SCAN+SOC single point with band energies (13 atoms, 30 k-points, with a search for the band edges over many further k-points): 37 s on 16 vCPUs (Intel Xeon).", "Together these used 20 vCPU-minutes."]}}